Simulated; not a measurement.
{"formula": "Sr2YPd4Sb3", "space_group": "P-4m2", "property": "Bader charges", "method": {"name": "r²SCAN, with Bader's analysis of the density", "program": "our DFT code", "known_error": "In our tests on over 100 crystals, our DFT code's and VASP's mean charges of an element differed by 0.01 e in the median, and by about 0.3 e at most, in perchlorates, where our DFT code's match a calculation with all the electrons."}, "notes": ["Sites are numbered by element in the order of the structure's list, and are given only where an element's atoms differ by 0.05 e or more.", "A Bader charge is not an oxidation state: in a salt it's usually smaller, and in an alloy it also counts how the atoms share the space.", "Our own script averages the atoms' charges, and gives any maximum of the density on a bond between two like atoms of a non-metal or metalloid to those atoms.", "Electrons between the atoms, as in an electride, count as an atom's unless the density has a maximum there.", "The values leave out spin–orbit coupling."], "structure": {"cell": {"a": 4.565, "c": 11.488}, "sites": [["Sr", "2g", 0, 0.5, 0.2768], ["Y", "1a", 0, 0, 0], ["Pd", "1c", 0.5, 0.5, 0.5], ["Pd", "1d", 0, 0, 0.5], ["Pd", "2g", 0, 0.5, 0.8553], ["Sb", "1b", 0.5, 0.5, 0], ["Sb", "2g", 0, 0.5, 0.6255]], "relaxed_in": "r²SCAN", "starting_structure": "a calculated one from the Alexandria database"}, "values": {"mean_charges_e": {"Sr": 1.41, "Y": 1.61, "Pd": -0.83, "Sb": -0.37}, "charges_of_unlike_sites_e": {"Pd1": -0.57, "Pd2": -0.55, "Pd3": -1.1, "Sb1": -0.71, "Sb2": -0.2}, "mean_basin_volumes_Å3": {"Sr": 19.8, "Y": 17.1, "Pd": 24.5, "Sb": 28.2}}, "ground_state": {"method": "r²SCAN", "program": "our DFT code", "energy_above_hull_meV_per_atom": 92, "magnetic_order": "none"}, "run_times": {"this_property": ["Our DFT code, r²SCAN single point with Bader charges (10 atoms, 384 k-points): 51 s on 4 vCPUs (Intel Xeon)."]}}